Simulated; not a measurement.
{"formula": "CaPtGaSn", "space_group": "C2/m", "property": "Bader charges", "method": {"name": "r²SCAN, with Bader's analysis of the density", "program": "our DFT code", "known_error": "In our tests on over 100 crystals, our DFT code's and VASP's mean charges of an element differed by 0.01 e in the median, and by about 0.3 e at most, in perchlorates, where our DFT code's match a calculation with all the electrons."}, "notes": ["A Bader charge is not an oxidation state: in a salt it's usually smaller, and in an alloy it also counts how the atoms share the space.", "Our own script averages the atoms' charges, and gives any maximum of the density on a bond between two like atoms of a non-metal or metalloid to those atoms.", "Electrons between the atoms, as in an electride, count as an atom's unless the density has a maximum there.", "The values leave out spin–orbit coupling."], "values": {"mean_charges_e": {"Ca": 1.39, "Pt": -1.55, "Ga": 0.08, "Sn": 0.08}, "mean_basin_volumes_Å3": {"Ca": 13.7, "Pt": 26.3, "Ga": 18.7, "Sn": 24.7}}, "structure": {"cell": {"a": 10.66, "b": 4.347, "c": 7.2, "beta": 90.43}, "sites": [["Ca", "4i", 0.0728, 0, 0.2744], ["Pt", "4i", 0.209, 0, 0.7347], ["Ga", "4i", 0.3557, 0, 0.4486], ["Sn", "4i", 0.3604, 0, 0.0505]], "relaxed_in": "r²SCAN", "starting_structure": "a calculated one from the Open Quantum Materials Database"}, "ground_state": {"method": "r²SCAN", "program": "our DFT code", "energy_above_hull_meV_per_atom": 10, "magnetic_order": "none"}, "notes_on_the_results": {"notes": ["The remaining notes are on the crystal's structure and ground state.", "The crystal lies 10 meV per atom above another structure of this formula, one from OQMD in space group Cmc2_1."]}, "run_times": {"this_property": ["Our DFT code, r²SCAN single point with Bader charges (8 atoms, 540 k-points): 14 s on 16 vCPUs (AMD EPYC)."]}}